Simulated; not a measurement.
{"material": "Ti₂Pd on β-Ga₂O₃(010)", "family": "contacts to zinc oxide and gallium oxide", "design": {"semiconductor": "beta-Ga2O3", "face": "(010)", "contact": "Ti2Pd"}, "name": "Ti₂Pd on β-Ga₂O₃(010)", "semiconductor": "beta-Ga2O3", "semiconductor_face": "(010)", "contact": "Ti2Pd", "contact_structure": "relaxed from COD 1522585", "contact_space_group": "I4/mmm", "spin": "none, so any magnetic order is left out", "terminating_element": null, "segregated_element": null, "method": "Periodic cells of alternating semiconductor and contact, each with two interfaces and its own orientation of the contact, which takes the strain. The learned potential PET-MAD chose each cell's endings and arrangement. The DFT code then relaxed all but the semiconductor's middle in r²SCAN (PAW, 480 eV). A barrier joins r²SCAN's Fermi level to the bulk's HSE06 band edges through the electrostatic potential in that middle. It and the interface energy are means of the cell's two interfaces. The interface energy is against the bulk semiconductor and the strained contact, whose strain energy is the learned potential's, at the chemical potentials given, which are in the middle of any range that is left free, and against the pure element for any added atoms. That with no reservoir has each cell at the potentials that favour it least, of those that the two crystals allow. A relaxation has settled once its forces are under 0.12 eV/Å and the next step promises under 0.03 eV, or once they are under 0.35 eV/Å and two steps have gained under 0.03 eV.", "check_against_measurements": {"summary": "This method failed its comparison with measurements on such contacts. Against published electron barriers of 28 contacts on ZnO and β-Ga₂O₃, it was 0.57 eV off (root mean square), and 0.28 eV too low on average. The difference between two contacts was 0.75 eV off, which is worse than the 0.25 eV of predicting none, as it makes barriers vary with the metal far more than measured ones do. Compounds and interface energies are unchecked. That comparison came before the search was made to favour stoichiometric faces, and a rerun of most of its cases was still worse than predicting none. The calculated gaps of ZnO and β-Ga₂O₃ are only 2.50 and 4.19 eV, against a measured 3.35 (as quoted in Allen's thesis, University of Canterbury, 2008) and 4.88 (as quoted by Mock et al., Physical Review B 96, 245205, 2017), so hole barriers are probably too low. So these values are this method's, and aren't known to be a real contact's.", "properties": {}}, "notes": ["every interface is clean and at 0 K; the search lets the outer 3 to 4 Å of each crystal mix, which for a reactive metal can take up most or all of the contact, as that may be only 11 Å thick", "the search is short and can miss the lowest arrangement, and the barriers have no image lowering or band bending", "the k-mesh is shifted to leave out the zone's centre, so states at a band's very edge aren't sampled; a negative barrier means that the Fermi level lies in the band, and its size is rough", "in choosing the cells, any more or less O than a stoichiometric face has was priced at whichever end of the semiconductor's range of chemical potentials favours it least"], "caution": "Some of these results are doubtful; see the notes after them.", "electron_barrier_eV": 0.15, "hole_barrier_eV": 4.03, "hse06_band_gap_eV": 4.19, "interface_energy_J_per_m2": -1.27, "interface_energy_with_no_reservoir_J_per_m2": -0.34, "values_are": "means over the cells", "cells_without_a_result": 0, "barrier_standard_error_eV": 0.27, "barrier_standard_error_is": "from the 0.27 eV by which such a contact's cells usually scatter", "chemical_potentials_against_the_elements_eV": {"Ga": -2.61, "O": -1.74, "Ti": -0.35, "Pd": -0.7}, "cells": [{"contact_face": "(001)", "contact_strains_percent": [-4.1, -6.4], "area_angstrom2": 69.1, "formula": "Ga58O91Pd25Ti47", "electron_barrier_eV": 0.15, "hole_barrier_eV": 4.03, "interface_energy_J_per_m2": -1.27, "rough_electron_barriers_at_the_semiconductors_upper_and_lower_faces_from_the_field_in_its_middle_eV": [0.28, 0.03], "k_mesh": [6, 2, 1], "largest_force_eV_per_angstrom": 0.103, "relaxation_settled": true, "thickest_mixed_layer_angstrom": 2.3, "contact_atoms": 72, "contact_atoms_over_3.6_angstrom_from_the_semiconductors": 38, "structure_from_the_learned_potential": {"lattice_angstrom": [[5.808, 0.0, 0.0], [2.884, 11.902, 0.0], [-0.033, -2.756, 39.555]], "species": ["Pd", "Pd", "Pd", "Pd", "Pd", "Pd", "Pd", "Pd", "Ti", "Ti", "Ti", "Ti", "Ti", "Ti", "Ti", "O", "O", "O", "O", "Ti", "O", "O", "O", "Ga", "Ga", "Ga", "Ga", "O", "O", "O", "O", "Ga", "O", "Ga", "O", "Ga", "O", "O", "O", "Ga", "Ga", "O", "O", "Ga", "O", "Ga", "O", "O", "O", "O", "O", "Ga", "O", "Ga", "Ga", "Ga", "Ga", "Ga", "Ga", "Ga", "O", "O", "O", "O", "O", "O", "Ga", "Ga", "Ga", "Ga", "O", "O", "O", "O", "O", "O", "Ga", "Ga", "Ga", "Ga", "O", "O", "O", "O", "O", "O", "Ga", "Ga", "Ga", "Ga", "O", "O", "O", "O", "O", "O", "Ga", "Ga", "Ga", "Ga", "O", "O", "O", "O", "O", "O", "Ga", "Ga", "Ga", "Ga", "O", "O", "O", "O", "O", "O", "Ga", "Ga", "Ga", "Ga", "O", "O", "O", "O", "O", "O", "Ga", "Ga", "Ga", "Ga", "O", "O", "O", "O", "O", "O", "Ga", "Ga", "Ga", "Ga", "O", "O", "O", "O", "O", "O", "O", "Ga", "Ga", "O", "Ga", "Ga", "O", "O", "O", "O", "Ti", "O", "Ga", "O", "O", "O", "Ti", "O", "Pd", "O", "Ti", "Ti", "Ti", "Ti", "Ti", "Ga", "Ga", "Pd", "Pd", "Pd", "Pd", "Pd", "Pd", "Pd", "Pd", "Ti", "Ti", "Ti", "Ti", "Ti", "Ti", "Ti", "Ti", "Ti", "Ti", "Ti", "Ti", "Ti", "Ti", "Ti", "Ti", "Pd", "Pd", "Pd", "Pd", "Pd", "Pd", "Pd", "Pd", "Ti", "Ti", "Ti", "Ti", "Ti", "Ti", "Ti", "Ti", "Ti", "Ti", "Ti", "Ti", "Ti", "Ti", "Ti", "Ti"], "cartesian_positions_angstrom": [[6.145, 10.116, -16.204], [6.054, 1.164, -16.074], [3.101, 7.045, -15.999], [5.963, 4.131, -15.91], [3.14, 1.138, -15.951], [3.133, 10.078, -15.957], [6.097, 6.996, -15.523], [3.04, 4.08, -15.307], [4.974, 9.018, -14.253], [7.821, 8.624, -13.973], [4.702, 2.466, -13.949], [7.005, 11.356, -13.939], [1.627, 2.107, -13.825], [4.065, 6.052, -13.834], [6.914, 5.191, -13.706], [5.756, 0.796, -13.502], [3.716, 7.936, -13.259], [6.213, 3.465, -13.134], [5.289, 10.547, -13.149], [3.774, 11.39, -12.505], [7.98, 10.187, -12.486], [5.625, 5.862, -12.273], [2.681, 5.791, -12.278], [5.908, 7.805, -12.114], [3.26, 1.178, -12.09], [3.126, 3.857, -12.05], [2.987, 6.986, -10.798], [7.261, 8.072, -10.727], [4.006, 11.629, -10.699], [4.074, 0.078, -10.688], [4.607, 7.866, -10.685], [5.833, 4.858, -10.684], [1.617, 3.892, -10.621], [7.377, 10.086, -10.568], [4.241, 3.983, -10.535], [1.431, 1.892, -10.523], [5.93, 9.803, -9.228], [2.889, 6.041, -9.202], [5.9, 5.901, -9.163], [4.353, 1.057, -9.138], [4.338, 10.733, -9.126], [5.965, 1.93, -9.155], [2.712, 9.895, -9.092], [5.715, 7.812, -9.073], [2.771, 2.056, -9.087], [2.972, 4.117, -9.039], [4.396, 11.821, -7.646], [4.322, 0.032, -7.617], [7.1, 8.012, -7.632], [4.496, 7.929, -7.61], [1.577, 3.888, -7.622], [2.887, 7.042, -7.633], [4.197, 4.006, -7.585], [5.807, 4.881, -7.605], [1.382, 1.865, -7.558], [7.329, 10.004, -7.547], [4.342, 10.829, -6.07], [4.35, 1.069, -6.071], [2.983, 4.08, -6.039], [5.702, 7.829, -6.044], [2.743, 9.926, -6.084], [5.96, 1.951, -6.104], [5.926, 9.835, -6.115], [2.768, 2.06, -6.105], [2.844, 6.012, -6.111], [5.851, 5.907, -6.094], [5.802, 4.873, -4.557], [2.89, 7.029, -4.557], [7.328, 10.013, -4.557], [1.364, 1.888, -4.557], [4.192, 3.996, -4.557], [4.5, 7.906, -4.557], [1.58, 3.888, -4.557], [7.111, 8.013, -4.557], [4.309, 0.045, -4.557], [4.382, 11.857, -4.557], [4.339, 10.824, -3.038], [4.352, 1.078, -3.038], [2.982, 4.062, -3.038], [5.709, 7.839, -3.038], [2.729, 9.947, -3.038], [5.962, 1.955, -3.038], [5.926, 9.839, -3.038], [2.766, 2.062, -3.038], [2.847, 5.996, -3.038], [5.844, 5.906, -3.038], [5.802, 4.873, -1.519], [2.89, 7.029, -1.519], [7.328, 10.013, -1.519], [1.364, 1.888, -1.519], [4.192, 3.996, -1.519], [4.5, 7.906, -1.519], [1.58, 3.888, -1.519], [7.111, 8.013, -1.519], [4.309, 0.045, -1.519], [4.382, 11.857, -1.519], [4.339, 10.824, 0.0], [4.352, 1.078, 0.0], [2.982, 4.062, 0.0], [5.709, 7.839, 0.0], [2.729, 9.947, 0.0], [5.962, 1.955, 0.0], [5.926, 9.839, 0.0], [2.766, 2.062, 0.0], [2.847, 5.996, 0.0], [5.844, 5.906, 0.0], [5.802, 4.873, 1.519], [2.89, 7.029, 1.519], [7.328, 10.013, 1.519], [1.364, 1.888, 1.519], [4.192, 3.996, 1.519], [4.5, 7.906, 1.519], [1.58, 3.888, 1.519], [7.111, 8.013, 1.519], [4.309, 0.045, 1.519], [4.382, 11.857, 1.519], [4.339, 10.824, 3.038], [4.352, 1.078, 3.038], [2.982, 4.062, 3.038], [5.709, 7.839, 3.038], [2.729, 9.947, 3.038], [5.962, 1.955, 3.038], [5.926, 9.839, 3.038], [2.766, 2.062, 3.038], [2.847, 5.996, 3.038], [5.844, 5.906, 3.038], [5.802, 4.873, 4.557], [2.89, 7.029, 4.557], [7.328, 10.013, 4.557], [1.364, 1.888, 4.557], [4.192, 3.996, 4.557], [4.5, 7.906, 4.557], [1.58, 3.888, 4.557], [7.111, 8.013, 4.557], [4.309, 0.045, 4.557], [4.382, 11.857, 4.557], [4.39, 10.857, 6.1], [4.291, 1.011, 6.131], [2.948, 4.052, 6.002], [5.736, 7.845, 6.059], [2.794, 9.971, 6.081], [5.88, 1.941, 6.056], [5.948, 9.847, 6.08], [2.72, 2.052, 6.155], [2.851, 5.981, 6.083], [5.767, 5.907, 6.129], [7.093, 8.026, 7.446], [7.398, 9.921, 7.534], [2.787, 7.048, 7.558], [1.467, 3.969, 7.472], [5.65, 4.871, 7.622], [1.178, 1.939, 7.557], [4.051, 3.982, 7.616], [4.603, 11.856, 7.64], [4.429, 7.912, 7.657], [7.306, 11.88, 7.705], [3.023, 0.174, 9.059], [3.647, 1.936, 9.699], [2.691, 4.167, 8.982], [6.055, 10.034, 9.099], [2.794, 9.476, 9.173], [2.783, 6.139, 9.2], [4.578, 8.818, 9.295], [5.584, 5.094, 9.496], [6.172, 1.078, 9.711], [5.963, 7.627, 10.197], [5.024, 3.301, 10.395], [7.296, 9.112, 10.508], [4.368, 6.317, 10.602], [2.138, 2.521, 10.887], [7.114, 5.962, 10.696], [4.576, 11.663, 11.483], [7.449, 11.77, 11.458], [3.189, 4.469, 12.244], [6.005, 1.603, 12.653], [2.995, 7.324, 12.504], [3.07, 10.032, 12.674], [6.015, 10.043, 12.784], [6.033, 4.403, 12.586], [5.961, 7.244, 12.815], [3.125, 1.443, 12.994], [7.487, 11.685, 14.454], [4.52, 11.73, 14.466], [1.659, 2.987, 14.465], [1.683, 5.833, 14.409], [7.463, 8.714, 14.557], [4.567, 2.975, 14.483], [4.498, 5.824, 14.426], [4.504, 8.719, 14.53], [3.094, 10.244, 16.41], [5.991, 10.244, 16.373], [3.115, 1.369, 16.26], [3.101, 4.389, 16.422], [3.089, 7.27, 16.46], [6.016, 1.381, 16.309], [6.009, 4.407, 16.374], [5.99, 7.273, 16.433], [4.554, 8.807, 18.271], [7.445, 8.807, 18.272], [7.438, 11.809, 18.086], [4.554, 2.827, 18.091], [4.558, 5.794, 18.297], [4.544, 11.811, 18.083], [1.651, 2.829, 18.094], [1.646, 5.794, 18.303], [3.095, 10.387, 19.967], [5.992, 10.385, 19.982], [3.089, 1.371, 19.967], [3.1, 4.241, 20.026], [3.113, 7.292, 20.006], [5.989, 1.358, 20.002], [5.999, 4.228, 19.991], [6.012, 7.289, 20.026], [4.561, 8.831, 21.803], [7.481, 8.859, 21.78], [7.39, 11.828, 21.955], [4.531, 2.799, 21.972], [4.569, 5.751, 21.894], [4.543, 11.845, 21.956], [1.632, 2.792, 21.961], [1.655, 5.753, 21.868]]}, "structure_relaxed_in_r2scan": {"lattice_angstrom": [[5.808, 0.0, 0.0], [2.884, 11.902, 0.0], [0.063, -2.741, 39.639]], "species": ["Pd", "Pd", "Pd", "Pd", "Pd", "Pd", "Pd", "Pd", "Ti", "Ti", "Ti", "Ti", "Ti", "Ti", "Ti", "O", "O", "O", "O", "Ti", "O", "O", "O", "Ga", "Ga", "Ga", "Ga", "O", "O", "O", "O", "Ga", "O", "Ga", "O", "Ga", "O", "O", "O", "Ga", "Ga", "O", "O", "Ga", "O", "Ga", "O", "O", "O", "O", "O", "Ga", "O", "Ga", "Ga", "Ga", "Ga", "Ga", "Ga", "Ga", "O", "O", "O", "O", "O", "O", "Ga", "Ga", "Ga", "Ga", "O", "O", "O", "O", "O", "O", "Ga", "Ga", "Ga", "Ga", "O", "O", "O", "O", "O", "O", "Ga", "Ga", "Ga", "Ga", "O", "O", "O", "O", "O", "O", "Ga", "Ga", "Ga", "Ga", "O", "O", "O", "O", "O", "O", "Ga", "Ga", "Ga", "Ga", "O", "O", "O", "O", "O", "O", "Ga", "Ga", "Ga", "Ga", "O", "O", "O", "O", "O", "O", "Ga", "Ga", "Ga", "Ga", "O", "O", "O", "O", "O", "O", "Ga", "Ga", "Ga", "Ga", "O", "O", "O", "O", "O", "O", "O", "Ga", "Ga", "O", "Ga", "Ga", "O", "O", "O", "O", "Ti", "O", "Ga", "O", "O", "O", "Ti", "O", "Pd", "O", "Ti", "Ti", "Ti", "Ti", "Ti", "Ga", "Ga", "Pd", "Pd", "Pd", "Pd", "Pd", "Pd", "Pd", "Pd", "Ti", "Ti", "Ti", "Ti", "Ti", "Ti", "Ti", "Ti", "Ti", "Ti", "Ti", "Ti", "Ti", "Ti", "Ti", "Ti", "Pd", "Pd", "Pd", "Pd", "Pd", "Pd", "Pd", "Pd", "Ti", "Ti", "Ti", "Ti", "Ti", "Ti", "Ti", "Ti", "Ti", "Ti", "Ti", "Ti", "Ti", "Ti", "Ti", "Ti"], "cartesian_positions_angstrom": [[6.12, 10.142, -16.22], [5.999, 1.152, -16.195], [3.066, 6.878, -15.977], [5.887, 4.089, -15.956], [3.157, 1.095, -16.025], [3.072, 10.035, -16.002], [6.096, 6.876, -15.545], [2.985, 3.982, -15.536], [4.898, 8.889, -14.378], [7.804, 8.544, -13.951], [4.659, 2.461, -13.986], [6.924, 11.292, -13.966], [1.573, 1.915, -14.067], [4.067, 5.837, -13.836], [6.939, 5.052, -13.724], [5.699, 0.694, -13.561], [3.701, 7.852, -13.3], [6.434, 3.28, -13.177], [5.261, 10.459, -13.312], [3.736, 11.229, -12.639], [7.864, 10.112, -12.502], [5.707, 5.809, -12.245], [2.7, 5.718, -12.276], [5.859, 7.756, -12.144], [3.121, 1.143, -12.074], [3.472, 3.796, -12.146], [2.959, 6.938, -10.831], [7.232, 8.05, -10.689], [4.033, 11.283, -10.865], [4.059, 0.043, -10.682], [4.58, 7.829, -10.687], [5.877, 4.897, -10.624], [1.617, 3.925, -10.494], [7.395, 10.068, -10.585], [4.306, 3.981, -10.451], [1.484, 2.018, -10.521], [5.939, 9.795, -9.174], [2.897, 6.051, -9.185], [5.903, 5.941, -9.101], [4.357, 1.047, -9.164], [4.334, 10.724, -9.167], [6.012, 1.837, -9.143], [2.698, 9.9, -9.067], [5.715, 7.832, -9.1], [2.818, 2.086, -8.98], [2.992, 4.126, -9.054], [4.41, 11.8, -7.659], [4.322, 0.029, -7.615], [7.1, 8.015, -7.583], [4.498, 7.934, -7.601], [1.58, 3.893, -7.564], [2.89, 7.05, -7.64], [4.203, 4.039, -7.555], [5.818, 4.894, -7.585], [1.403, 1.851, -7.574], [7.319, 10.006, -7.56], [4.339, 10.832, -6.09], [4.353, 1.064, -6.091], [2.978, 4.08, -6.063], [5.704, 7.84, -6.069], [2.735, 9.946, -6.064], [5.975, 1.922, -6.094], [5.927, 9.844, -6.081], [2.77, 2.053, -6.063], [2.848, 6.019, -6.101], [5.849, 5.919, -6.064], [5.802, 4.873, -4.557], [2.89, 7.029, -4.557], [7.328, 10.013, -4.557], [1.364, 1.888, -4.557], [4.192, 3.996, -4.557], [4.5, 7.906, -4.557], [1.58, 3.888, -4.557], [7.111, 8.013, -4.557], [4.309, 0.045, -4.557], [4.382, 11.857, -4.557], [4.339, 10.824, -3.038], [4.352, 1.078, -3.038], [2.982, 4.062, -3.038], [5.709, 7.839, -3.038], [2.729, 9.947, -3.038], [5.962, 1.955, -3.038], [5.926, 9.839, -3.038], [2.766, 2.062, -3.038], [2.847, 5.996, -3.038], [5.844, 5.906, -3.038], [5.802, 4.873, -1.519], [2.89, 7.029, -1.519], [7.328, 10.013, -1.519], [1.364, 1.888, -1.519], [4.192, 3.996, -1.519], [4.5, 7.906, -1.519], [1.58, 3.888, -1.519], [7.111, 8.013, -1.519], [4.309, 0.045, -1.519], [4.382, 11.857, -1.519], [4.339, 10.824, 0.0], [4.352, 1.078, 0.0], [2.982, 4.062, 0.0], [5.709, 7.839, 0.0], [2.729, 9.947, 0.0], [5.962, 1.955, 0.0], [5.926, 9.839, 0.0], [2.766, 2.062, 0.0], [2.847, 5.996, 0.0], [5.844, 5.906, 0.0], [5.802, 4.873, 1.519], [2.89, 7.029, 1.519], [7.328, 10.013, 1.519], [1.364, 1.888, 1.519], [4.192, 3.996, 1.519], [4.5, 7.906, 1.519], [1.58, 3.888, 1.519], [7.111, 8.013, 1.519], [4.309, 0.045, 1.519], [4.382, 11.857, 1.519], [4.339, 10.824, 3.038], [4.352, 1.078, 3.038], [2.982, 4.062, 3.038], [5.709, 7.839, 3.038], [2.729, 9.947, 3.038], [5.962, 1.955, 3.038], [5.926, 9.839, 3.038], [2.766, 2.062, 3.038], [2.847, 5.996, 3.038], [5.844, 5.906, 3.038], [5.802, 4.873, 4.557], [2.89, 7.029, 4.557], [7.328, 10.013, 4.557], [1.364, 1.888, 4.557], [4.192, 3.996, 4.557], [4.5, 7.906, 4.557], [1.58, 3.888, 4.557], [7.111, 8.013, 4.557], [4.309, 0.045, 4.557], [4.382, 11.857, 4.557], [4.404, 10.866, 6.118], [4.28, 1.01, 6.143], [2.942, 4.043, 6.022], [5.735, 7.841, 6.079], [2.811, 9.968, 6.045], [5.874, 1.94, 6.03], [5.955, 9.843, 6.044], [2.725, 2.061, 6.102], [2.847, 5.981, 6.065], [5.767, 5.896, 6.125], [7.125, 8.025, 7.402], [7.438, 9.917, 7.53], [2.81, 7.045, 7.558], [1.482, 3.977, 7.463], [5.668, 4.86, 7.646], [1.101, 1.891, 7.592], [4.052, 4.017, 7.598], [4.656, 11.896, 7.615], [4.452, 7.908, 7.617], [7.339, 11.856, 7.67], [3.078, 0.167, 9.088], [3.602, 1.904, 9.658], [2.717, 4.201, 8.97], [6.139, 10.002, 9.081], [2.843, 9.451, 9.124], [2.797, 6.179, 9.218], [4.62, 8.827, 9.269], [5.54, 5.085, 9.537], [6.178, 1.173, 9.797], [6.047, 7.605, 10.16], [4.988, 3.324, 10.47], [7.353, 9.105, 10.486], [4.436, 6.447, 10.626], [2.162, 2.56, 10.853], [7.21, 5.846, 10.734], [4.606, 11.581, 11.389], [7.518, 11.71, 11.406], [3.239, 4.435, 12.395], [6.081, 1.473, 12.679], [3.035, 7.246, 12.63], [3.119, 10.039, 12.711], [6.078, 10.052, 12.756], [6.102, 4.347, 12.636], [6.026, 7.172, 12.858], [3.195, 1.387, 12.919], [7.523, 11.678, 14.516], [4.583, 11.705, 14.501], [1.732, 2.901, 14.443], [1.732, 5.78, 14.458], [7.5, 8.731, 14.542], [4.625, 2.887, 14.462], [4.567, 5.774, 14.461], [4.564, 8.72, 14.492], [3.148, 10.21, 16.413], [6.036, 10.202, 16.402], [3.166, 1.35, 16.295], [3.16, 4.315, 16.393], [3.145, 7.259, 16.41], [6.076, 1.364, 16.326], [6.069, 4.322, 16.347], [6.043, 7.259, 16.382], [4.603, 8.746, 18.309], [7.5, 8.741, 18.304], [7.494, 11.777, 18.091], [4.608, 2.818, 18.158], [4.611, 5.765, 18.219], [4.593, 11.774, 18.102], [1.699, 2.81, 18.175], [1.7, 5.756, 18.241], [3.147, 10.328, 20.003], [6.042, 10.329, 19.997], [3.147, 1.354, 19.991], [3.158, 4.273, 20.087], [3.168, 7.214, 20.058], [6.044, 1.338, 20.043], [6.048, 4.258, 20.043], [6.057, 7.208, 20.066], [4.613, 8.788, 21.836], [7.522, 8.792, 21.774], [7.437, 11.811, 21.933], [4.598, 2.794, 21.98], [4.623, 5.728, 22.001], [4.593, 11.81, 21.954], [1.682, 2.769, 21.949], [1.709, 5.702, 21.979]]}}], "notes_on_the_results": {"notes": ["in cell 1 one or more of the contact's atoms have at least four O neighbours, as in their oxide, which the mixed layer's thickness can miss; the barrier is that of this reacted interface", "at electron barriers under 0.31 eV the Fermi level is inside r²SCAN's own conduction band, whose electrons may hold the barrier up", "in its cell the two crystals have mixed, so the interface isn't abrupt: the barrier there is that of the mixed layer found, and not of the contact's own crystal and face, and the interface energy includes the heat of that reaction, as far as this thin cell and short search let it go", "the search could add or remove atoms at the chemical potentials given, as if from a reservoir, and the interface energy includes what that gained; had the two crystals been their only source, with pure elements left over, the same cells would give −0.34 J/m², or less if those elements reacted in turn", "the valence edge is the highest level on the k-mesh, without spin–orbit coupling, so the gap and the hole barrier may be a little over this method's converged values"]}, "run_times": ["structure search with the learned potential PET-MAD (221 atoms): 959 s on 16 vCPUs (AMD EPYC).", "r²SCAN relaxation (221 atoms): 753 s on 16 vCPUs (AMD EPYC).", "r²SCAN single point (221 atoms): 1,944 s on 16 vCPUs (AMD EPYC)."]}